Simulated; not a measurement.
{"material": "YAl₀.₂₅In₀.₇₅O₃/BaTi₀.₂₅Ge₀.₇₅O₃ on PrScO₃(001)", "family": "junctions of perovskite oxides", "design": {"substrate": "PrScO3", "face": "001", "first": "YAl0.25In0.75O3", "second": "BaTi0.25Ge0.75O3"}, "junction": "YAl₀.₂₅In₀.₇₅O₃/BaTi₀.₂₅Ge₀.₇₅O₃ on PrScO₃(001)", "structure": "perovskite", "substrate": "PrScO₃", "face": "(001)", "method": {"program": "dft", "version": "0.2.0 for most permittivities and relaxations of superlattices", "settings": "PAW at 520 eV. Each layer is relaxed in r²SCAN as a strained bulk crystal. Its band edges are those of a dielectric-dependent hybrid, which is PBE0 with its share of exact exchange set once to the inverse of the layer's electronic permittivity in r²SCAN. r²SCAN adds the shifts from a finer k-mesh and from spin–orbit coupling. The potentials at the atoms of an r²SCAN superlattice line up the two layers, whose middles are held while the interfaces relax, and the barriers are the mean of its two interfaces'."}, "check_against_measurements": {"summary": "The barrier for holes was compared with five measured junctions (Schafranek et al., 2011; Treske et al., 2015; Baniecki et al., 2017; Kim et al., 2019; Hoffmann et al., 2026), which are too few for a verdict. Two of the five are photoemission values that their authors think 0.3 and 0.4 eV too small, and two more junctions were left out since laboratories disagree. Its mean error was 0.58 eV in a value, more than the measured values' mean size of 0.34 eV, and 0.43 eV in a change between two junctions, which beats predicting no change (0.73 eV) only through one of the five. Two barriers calculated as 1.1 eV were measured as 0.16 and 0.30 eV, and one calculated as −0.54 eV as 0.15 eV. HSE06, which hadn't been chosen beforehand, did better on the same five, with 0.37 eV in a value and 0.16 eV in a change. The barrier for electrons did worse than predicting no change, with a mean error of 1.2 eV on six junctions, whose values were derived from valence offsets and gaps, or from tunnelling fits that their authors call underestimates (Kim et al., 2017 and 2019; Cho et al., 2021). Alloys and the gaps are unchecked.", "properties": {"barrier for holes": {"bar": "missed, with too few cases, an error in a change of 0.43 eV, against a bar of 0.35 and 0.73 for predicting no change, and an error in a value of 0.58 eV, against a bar of 0.17", "least_change_taken_as_resolved": "0.75 eV"}}, "failed": {"barrier for electrons": "an error in a change of 0.83 eV, against a bar of 0.13 and 0.27 for predicting no change"}}, "warnings": "An alloy is one small ordered cell, the interfaces are undoped, and the atoms don't vibrate. Whether a layer could be grown, or would relax its strain, separate or take another structure, is untested. Each bulk layer keeps a centre of inversion, so a ferroelectric is calculated unpolarised. The superlattice's free planes can polarise. In five junctions with a titanate, barring their moves in the plane changed the r²SCAN line-up by up to 0.05 eV. Relaxed in the DFT code's r²SCAN, eleven alloys' lattice constants lay from 0.1% below to 0.8% above the interpolated ones, so an alloy's strains can be out by that much. Two B cations in equal amounts are in rock-salt order, whose gap may be far from a random alloy's. The layers share an AO plane at one interface and a BO₂ plane at the other, and the barriers are the mean of the two. Those planes leave no charge even where the cations' valences differ, so any electron gas is left out.", "definitions": "The barrier for electrons is the second layer's conduction edge less the first's, and that for holes is the first's valence edge less the second's. Of the four methods, the last is the result, and the only one that the check against measurements speaks of. The substrate only sets the lattice in the plane. Strain is positive under tension, against a lattice that in an alloy is interpolated linearly between calculated ones.", "barriers_from_the_first_layer_into_the_second_eV": {"r²SCAN": {"electrons": -1.975, "holes": 0.311}, "HSE06": {"electrons": -1.933, "holes": 0.392}, "dielectric-dependent hybrid": {"electrons": -2.073, "holes": 0.107}, "that hybrid with spin–orbit coupling": {"electrons": -2.073, "holes": 0.106}}, "calculated_alignment": "staggered (type II)", "layers": [{"material": "YAl₀.₂₅In₀.₇₅O₃", "is_an_ordered_model_of_an_alloy": true, "strains_along_the_cell_vectors_in_the_plane_percent": [2.53, 2.53], "principal_strains_in_the_plane_percent": [2.53, 2.53], "strain_along_the_growth_percent": -1.96, "mean_bonds_A": {"In–O": 2.171, "Al–O": 1.979}, "mean_B_O_B_angles_degrees": {"in the plane": 141.5, "across the plane": 134.5}, "electronic_permittivity_r2scan": 4.17, "share_of_exact_exchange": 0.24, "orbitals_of_the_edges_r2scan": {"valence": {"O 2p": 0.963, "In 4d": 0.023, "Y 4d": 0.009}, "conduction": {"O 2s": 0.264, "O 2p": 0.143, "In 5s": 0.303, "Al 3s": 0.028, "Y 4s": 0.01, "Y 5s": 0.24, "Y 4d": 0.012}}, "gap_eV": {"r²SCAN": 3.652, "HSE06": 4.554, "dielectric-dependent hybrid": 5.188, "that hybrid with spin–orbit coupling": 5.189}, "structure_before_relaxing_A": {"symbols": ["O", "O", "O", "O", "O", "O", "O", "O", "O", "O", "O", "O", "In", "In", "In", "Al", "Y", "Y", "Y", "Y"], "cell": [[5.708, 0.0, 0.0], [0.0, 5.708, 0.0], [0.0, 0.0, 7.755729]], "positions": [[1.2843, 1.5697, -0.193891], [4.1383, 1.2843, 0.193891], [1.5697, 4.4237, -0.193891], [4.4237, 4.1383, 0.193891], [0.285403, 0.0, 1.938932], [2.568597, 2.854, 1.938932], [1.2843, 1.5697, 4.071756], [4.1383, 1.2843, 3.683973], [1.5697, 4.4237, 4.071756], [4.4237, 4.1383, 3.683973], [-0.285403, 0.0, 5.816796], [3.139403, 2.854, 5.816796], [0.0, 0.0, 0.0], [2.854, 2.854, 0.0], [0.0, 0.0, 3.877864], [2.854, 2.854, 3.877864], [2.854, 0.0, 1.938932], [0.0, 2.854, 1.938932], [2.854, 0.0, 5.816796], [0.0, 2.854, 5.816796]]}, "structure_after_relaxing_A": {"symbols": ["O", "O", "O", "O", "O", "O", "O", "O", "O", "O", "O", "O", "In", "In", "In", "Al", "Y", "Y", "Y", "Y"], "cell": [[5.708, 0.0, 0.0], [0.0, 5.708, 0.0], [-0.045143, 0.129163, 7.718553]], "positions": [[0.986015, 1.949231, 7.196372], [3.871039, 1.026579, 0.467497], [1.791818, 4.810584, 7.251057], [4.676842, 3.887933, 0.522181], [0.753392, 0.405443, 1.950646], [2.145782, 3.205127, 2.077692], [1.180984, 1.900907, 4.318417], [3.837469, 1.237909, 3.384771], [1.825387, 4.599254, 4.333783], [4.481873, 3.936257, 3.400136], [4.909465, -0.27628, 5.767907], [3.517075, 2.632036, 5.640861], [-0.0, 0.0, 0.0], [2.854, 2.854, -0.0], [-0.022572, 0.064582, 3.859277], [2.831428, 2.918582, 3.859277], [2.903545, -0.321827, 1.990399], [-0.044944, 2.583108, 2.004687], [2.759312, 0.450991, 5.728154], [-0.000199, 3.254055, 5.713866]]}}, {"material": "BaTi₀.₂₅Ge₀.₇₅O₃", "is_an_ordered_model_of_an_alloy": true, "strains_along_the_cell_vectors_in_the_plane_percent": [2.51, 2.51], "principal_strains_in_the_plane_percent": [2.51, 2.51], "strain_along_the_growth_percent": -1.76, "mean_bonds_A": {"Ti–O": 2.02, "Ge–O": 1.98}, "mean_B_O_B_angles_degrees": {"in the plane": 180.0, "across the plane": 180.0}, "electronic_permittivity_r2scan": 5.09, "share_of_exact_exchange": 0.196, "orbitals_of_the_edges_r2scan": {"valence": {"O 2p": 0.995}, "conduction": {"O 2s": 0.167, "O 2p": 0.262, "Ti 4s": 0.029, "Ti 3d": 0.012, "Ge 4s": 0.505, "Ba 6s": 0.018}}, "gap_eV": {"r²SCAN": 1.988, "HSE06": 3.012, "dielectric-dependent hybrid": 3.222, "that hybrid with spin–orbit coupling": 3.222}, "structure_before_relaxing_A": {"symbols": ["O", "O", "O", "O", "O", "O", "O", "O", "O", "O", "O", "O", "Ti", "Ge", "Ge", "Ge", "Ba", "Ba", "Ba", "Ba"], "cell": [[5.708, 0.0, 0.0], [0.0, 5.708, 0.0], [0.0, 0.0, 7.75755]], "positions": [[1.2843, 1.5697, -0.193947], [4.1383, 1.2843, 0.193947], [1.5697, 4.4237, -0.193947], [4.4237, 4.1383, 0.193947], [0.285388, 0.0, 1.939387], [2.568612, 2.854, 1.939387], [1.2843, 1.5697, 4.072722], [4.1383, 1.2843, 3.684828], [1.5697, 4.4237, 4.072722], [4.4237, 4.1383, 3.684828], [-0.285388, 0.0, 5.818162], [3.139388, 2.854, 5.818162], [0.0, 0.0, 0.0], [2.854, 2.854, 0.0], [0.0, 0.0, 3.878775], [2.854, 2.854, 3.878775], [2.854, 0.0, 1.939387], [0.0, 2.854, 1.939387], [2.854, 0.0, 5.818162], [0.0, 2.854, 5.818162]]}, "structure_after_relaxing_A": {"symbols": ["O", "O", "O", "O", "O", "O", "O", "O", "O", "O", "O", "O", "Ti", "Ge", "Ge", "Ge", "Ba", "Ba", "Ba", "Ba"], "cell": [[5.708, 0.0, 0.0], [0.0, 5.708, 0.0], [-2e-06, -1.2e-05, 7.735419]], "positions": [[1.429582, 1.429571, 7.735421], [4.248597, 1.459406, -3e-06], [1.459401, 4.248582, 7.735422], [4.278416, 4.278417, -1e-06], [-0.0, -1e-06, 1.97382], [2.853999, 2.853999, 1.931294], [1.544609, 1.544605, 3.86771], [4.387964, 1.320031, 3.867711], [1.320034, 4.387957, 3.867708], [4.163389, 4.163383, 3.867709], [5.707998, -1.2e-05, 5.761599], [2.853999, 2.853989, 5.804126], [0.0, -0.0, 0.0], [2.854, 2.854, 0.0], [-1e-06, -6e-06, 3.86771], [2.853999, 2.853994, 3.86771], [2.854002, -1e-06, 1.943884], [-1e-06, 2.853998, 1.943883], [2.853996, -1.1e-05, 5.791535], [-1e-06, 2.853989, 5.791536]]}}], "superlattice": {"thicknesses_A": {"BaTi₀.₂₅Ge₀.₇₅O₃": 21.3, "YAl₀.₂₅In₀.₇₅O₃": 25.1}, "atoms_held": [1, 3, 6, 8, 11, 14, 17, 20, 23, 26, 29, 31, 34, 36, 39, 42, 45, 48, 51, 53, 56, 59, 63, 66, 70, 73, 76, 79, 82, 85, 89, 92, 95, 98, 102, 105, 108, 111, 115, 118], "structure_before_relaxing_A": {"symbols": ["O", "O", "O", "O", "O", "O", "O", "O", "O", "O", "O", "O", "O", "O", "O", "O", "O", "O", "O", "O", "O", "O", "O", "O", "O", "O", "O", "O", "O", "O", "O", "O", "O", "Ti", "Ti", "Ti", "Ge", "Ge", "Ge", "Ge", "Ge", "Ge", "Ge", "Ge", "Ba", "Ba", "Ba", "Ba", "Ba", "Ba", "Ba", "Ba", "Ba", "Ba", "Ba", "O", "O", "O", "O", "O", "O", "O", "O", "O", "O", "O", "O", "O", "O", "O", "O", "O", "O", "O", "O", "O", "O", "O", "O", "O", "O", "O", "O", "O", "O", "O", "O", "O", "O", "O", "O", "O", "O", "O", "In", "In", "In", "In", "In", "In", "In", "In", "In", "In", "Al", "Al", "Al", "Y", "Y", "Y", "Y", "Y", "Y", "Y", "Y", "Y", "Y", "Y", "Y", "Y"], "cell": [[5.708, 0.0, 0.0], [0.0, 5.708, 0.0], [-0.14672, 0.419747, 46.357699]], "positions": [[1.429584, 1.429583, 2e-06], [1.429582, 1.429571, 7.735421], [1.42958, 1.429559, 15.47084], [4.248595, 1.459394, 7.735416], [4.248593, 1.459382, 15.470835], [1.459403, 4.248594, 3e-06], [1.459401, 4.248582, 7.735422], [1.459399, 4.24857, 15.470841], [4.278414, 4.278405, 7.735418], [4.278412, 4.278393, 15.470837], [0.0, 5.707999, 1.97382], [-2e-06, 5.707987, 9.709239], [-4e-06, 5.707975, 17.444658], [2.853999, 2.853999, 1.931294], [2.853997, 2.853987, 9.666713], [2.853995, 2.853975, 17.402132], [1.544609, 1.544605, 3.86771], [1.544607, 1.544593, 11.603129], [1.544605, 1.544581, 19.338548], [4.387964, 1.320031, 3.867711], [4.387962, 1.320019, 11.60313], [4.38796, 1.320007, 19.338549], [1.320034, 4.387957, 3.867708], [1.320032, 4.387945, 11.603127], [1.32003, 4.387933, 19.338546], [4.163389, 4.163383, 3.867709], [4.163387, 4.163371, 11.603128], [4.163385, 4.163359, 19.338547], [-2e-06, 5.707988, 5.761599], [-4e-06, 5.707976, 13.497018], [2.853999, 2.853989, 5.804126], [2.853997, 2.853977, 13.539545], [2.853995, 2.853965, 21.274964], [0.0, 0.0, -0.0], [-2e-06, 5.707988, 7.735419], [-4e-06, 5.707976, 15.470838], [2.853998, 2.853988, 7.735419], [2.853996, 2.853976, 15.470838], [-1e-06, 5.707994, 3.86771], [-3e-06, 5.707982, 11.603129], [-5e-06, 5.70797, 19.338548], [2.853999, 2.853994, 3.86771], [2.853997, 2.853982, 11.603129], [2.853995, 2.85397, 19.338548], [2.854002, 5.707999, 1.943884], [2.854, 5.707987, 9.679303], [2.853998, 5.707975, 17.414722], [-1e-06, 2.853998, 1.943883], [-3e-06, 2.853986, 9.679302], [-5e-06, 2.853974, 17.414721], [2.853996, 5.707989, 5.791535], [2.853994, 5.707977, 13.526954], [-1e-06, 2.853989, 5.791536], [-3e-06, 2.853977, 13.526955], [-5e-06, 2.853965, 21.262374], [1.019867, 1.852326, 22.679859], [0.974724, 1.981489, 30.398412], [0.929581, 2.110652, 38.116965], [3.859748, 1.058837, 23.669537], [3.814605, 1.188, 31.38809], [3.769462, 1.317163, 39.106643], [3.871039, 1.026579, 0.467497], [1.82567, 4.713679, 22.734544], [1.780527, 4.842842, 30.453097], [1.735384, 4.972005, 38.17165], [4.665551, 3.920191, 23.724221], [4.620408, 4.049354, 31.442774], [4.575265, 4.178517, 39.161327], [4.676842, 3.887933, 0.522181], [0.742101, 0.437701, 25.152686], [0.696958, 0.566864, 32.871239], [0.651815, 0.696027, 40.589792], [2.134491, 3.237385, 25.279732], [2.089348, 3.366548, 32.998285], [2.044205, 3.495711, 40.716838], [1.169693, 1.933165, 27.520457], [1.12455, 2.062328, 35.23901], [1.079407, 2.191491, 42.957563], [3.826178, 1.270167, 26.586811], [3.781035, 1.39933, 34.305364], [3.735892, 1.528493, 42.023917], [1.814096, 4.631512, 27.535823], [1.768953, 4.760675, 35.254376], [1.72381, 4.889838, 42.972929], [4.470582, 3.968515, 26.602176], [4.425439, 4.097678, 34.320729], [4.380296, 4.226841, 42.039282], [4.943317, 5.334815, 21.251394], [4.898174, 5.463978, 28.969947], [4.853031, 5.593141, 36.6885], [4.807888, 5.722304, 44.407053], [3.505784, 2.664294, 28.842901], [3.460641, 2.793457, 36.561454], [3.415498, 2.92262, 44.280007], [-0.011291, 5.740258, 23.20204], [-0.056434, 5.869421, 30.920593], [-0.101577, 5.998584, 38.639146], [2.842709, 2.886258, 23.20204], [2.797566, 3.015421, 30.920593], [2.752423, 3.144584, 38.639146], [2.854, 2.854, -0.0], [-0.033863, 5.80484, 27.061317], [-0.079006, 5.934003, 34.77987], [-0.124149, 6.063166, 42.498423], [2.820137, 2.95084, 27.061317], [2.774994, 3.080003, 34.77987], [2.729851, 3.209166, 42.498423], [2.892254, 5.418431, 25.192439], [2.847111, 5.547594, 32.910992], [2.801968, 5.676757, 40.629545], [-0.056235, 2.615366, 25.206727], [-0.101378, 2.744529, 32.92528], [5.561479, 2.873692, 40.643833], [2.793164, 0.354086, 21.211641], [2.748021, 0.483249, 28.930194], [2.702878, 0.612412, 36.648747], [2.657735, 0.741575, 44.3673], [-0.01149, 3.286313, 28.915906], [-0.056633, 3.415476, 36.634459], [-0.101776, 3.544639, 44.353012]]}, "structure_after_relaxing_A": {"symbols": ["O", "O", "O", "O", "O", "O", "O", "O", "O", "O", "O", "O", "O", "O", "O", "O", "O", "O", "O", "O", "O", "O", "O", "O", "O", "O", "O", "O", "O", "O", "O", "O", "O", "Ti", "Ti", "Ti", "Ge", "Ge", "Ge", "Ge", "Ge", "Ge", "Ge", "Ge", "Ba", "Ba", "Ba", "Ba", "Ba", "Ba", "Ba", "Ba", "Ba", "Ba", "Ba", "O", "O", "O", "O", "O", "O", "O", "O", "O", "O", "O", "O", "O", "O", "O", "O", "O", "O", "O", "O", "O", "O", "O", "O", "O", "O", "O", "O", "O", "O", "O", "O", "O", "O", "O", "O", "O", "O", "O", "In", "In", "In", "In", "In", "In", "In", "In", "In", "In", "Al", "Al", "Al", "Y", "Y", "Y", "Y", "Y", "Y", "Y", "Y", "Y", "Y", "Y", "Y", "Y"], "cell": [[5.708, 0.0, 0.0], [0.0, 5.708, 0.0], [-0.14672, 0.419747, 46.357699]], "positions": [[1.132055, 1.58074, -0.526918], [1.429582, 1.429571, 7.735421], [1.366763, 1.382, 15.463462], [4.248595, 1.459394, 7.735416], [4.245452, 1.442569, 15.47762], [1.574377, 4.592174, -0.535841], [1.459401, 4.248582, 7.735422], [1.46746, 4.200644, 15.451355], [4.278414, 4.278405, 7.735418], [4.24183, 4.230203, 15.478823], [0.180699, 5.689863, 1.931067], [-2e-06, 5.707987, 9.709239], [-0.015305, 5.697739, 17.42598], [2.675648, 2.799049, 2.036917], [2.853997, 2.853987, 9.666713], [2.770034, 2.83241, 17.391574], [1.522359, 1.434595, 3.946225], [1.544607, 1.544593, 11.603129], [1.443158, 1.471435, 19.338368], [4.453197, 1.191263, 3.838591], [4.387962, 1.320019, 11.60313], [4.280648, 1.382891, 19.109668], [1.306553, 4.306537, 3.919461], [1.320032, 4.387945, 11.603127], [1.305443, 4.548461, 19.482749], [4.104894, 4.069752, 3.863542], [4.163387, 4.163371, 11.603128], [3.954461, 4.238296, 19.399469], [0.03491, 5.680446, 5.795092], [-4e-06, 5.707976, 13.497018], [2.817079, 2.825241, 5.809762], [2.853997, 2.853977, 13.539545], [2.95198, 2.426248, 21.099724], [-0.092656, 0.009617, -0.094087], [-2e-06, 5.707988, 7.735419], [-0.011903, 5.825298, 15.46319], [2.853998, 2.853988, 7.735419], [2.877836, 2.937659, 15.454057], [0.15851, 5.804246, 3.866538], [-3e-06, 5.707982, 11.603129], [0.077606, 5.877601, 19.310833], [2.690674, 2.958048, 3.885659], [2.853997, 2.853982, 11.603129], [2.975318, 2.723911, 19.293875], [2.907737, 5.670138, 1.977347], [2.854, 5.707987, 9.679303], [2.828525, 5.659333, 17.370703], [-0.07325, 2.802221, 1.994849], [-3e-06, 2.853986, 9.679302], [0.019272, 2.954879, 17.41007], [2.908854, 5.708522, 5.809309], [2.853994, 5.707977, 13.526954], [-0.065978, 2.853645, 5.808524], [-3e-06, 2.853977, 13.526955], [0.00514, 3.010859, 21.234907], [0.962049, 1.950892, 23.196551], [0.974724, 1.981489, 30.398412], [0.93591, 2.143202, 38.121293], [3.924829, 1.043803, 23.531925], [3.814605, 1.188, 31.38809], [3.815785, 1.378805, 39.132905], [4.111667, 1.11304, 0.013446], [1.944265, 4.756072, 22.662166], [1.780527, 4.842842, 30.453097], [1.759051, 5.009316, 38.189971], [4.61893, 4.010561, 23.733506], [4.620408, 4.049354, 31.442774], [4.564779, 4.233539, 39.181681], [4.632033, 4.068426, 0.058926], [0.809906, 0.321248, 25.211767], [0.696958, 0.566864, 32.871239], [0.687232, 0.743028, 40.562071], [2.206347, 3.280272, 25.340695], [2.089348, 3.366548, 32.998285], [2.053874, 3.526255, 40.700161], [1.214973, 1.918937, 27.518462], [1.12455, 2.062328, 35.23901], [1.077435, 2.250223, 42.948402], [3.905301, 1.284893, 26.53872], [3.781035, 1.39933, 34.305364], [3.739293, 1.549205, 42.031153], [1.838953, 4.601203, 27.615802], [1.768953, 4.760675, 35.254376], [1.774189, 4.957729, 42.919652], [4.51542, 3.973992, 26.627153], [4.425439, 4.097678, 34.320729], [4.422917, 4.260457, 42.053926], [5.264622, 5.836876, 21.0754], [4.904492, 5.460804, 28.982105], [4.853031, 5.593141, 36.6885], [4.933518, 5.851585, 44.378357], [3.542697, 2.646612, 28.85181], [3.460641, 2.793457, 36.561454], [3.359333, 3.005782, 44.203366], [0.112546, 5.727751, 23.229716], [-0.056434, 5.869421, 30.920593], [-0.088884, 6.024726, 38.628739], [2.834912, 2.844084, 23.302074], [2.797566, 3.015421, 30.920593], [2.761506, 3.168938, 38.631769], [2.84197, 2.918482, -0.129154], [0.011283, 5.78895, 27.090992], [-0.079006, 5.934003, 34.77987], [-0.079596, 6.096756, 42.452746], [2.877835, 2.977777, 27.087855], [2.774994, 3.080003, 34.77987], [2.706505, 3.257904, 42.465352], [3.006602, 5.42625, 25.163612], [2.847111, 5.547594, 32.910992], [2.828703, 5.705924, 40.615797], [0.033305, 2.587376, 25.214918], [-0.101378, 2.744529, 32.92528], [5.55835, 2.901729, 40.632631], [2.972583, 0.106637, 21.055089], [2.763682, 0.477752, 28.942445], [2.702878, 0.612412, 36.648747], [2.672117, 0.789827, 44.32521], [0.025791, 3.287504, 28.898924], [-0.056633, 3.415476, 36.634459], [-0.140737, 3.575599, 44.371549]]}}, "run_times": ["r²SCAN relaxation of a strained layer in the DFT code, 4 runs (20 atoms): 54 to 116 s each on 16 vCPUs (AMD EPYC, Intel Xeon).", "r²SCAN bands and permittivity of a strained layer in the DFT code, 2 runs (20 atoms): 92 to 161 s each on 16 vCPUs (Intel Xeon).", "r²SCAN, HSE06, dielectric-dependent hybrid and spin–orbit levels of a strained layer in the DFT code, 2 runs (20 atoms): 121 to 263 s each on 16 vCPUs (Intel Xeon).", "r²SCAN relaxation of the superlattice (120 atoms): 449 s on 16 vCPUs (Intel Xeon)."]}